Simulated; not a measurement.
{"formula": "Ba2Pd2Cu", "space_group": "Immm", "property": "plasma frequency and Fermi velocity", "method": {"name": "r²SCAN", "program": "The DFT code and BoltzTraP2 26.3.1", "known_error": "In our tests on 28 metals, its plasma frequencies missed the measured ones by 13% in the median and were mostly too high, most of all in the magnets Fe and FeSn, at 1.7 and 2.6 times the measured."}, "notes": ["BoltzTraP2 interpolated the bands from 258 irreducible k-points. The sums over the Fermi surface are at 300 K, without spin–orbit coupling. The plasma frequency is Drude's, unscreened. All electrons are taken to have one mean free path λ, which isn't calculated. Correlations that make electrons heavier are left out."], "structure": {"cell": {"a": 4.622, "b": 5.749, "c": 9.61}, "sites": [["Ba", "4i", 0, 0, 0.3093], ["Pd", "4g", 0, 0.238, 0], ["Cu", "2b", 0, 0.5, 0.5]], "relaxed_in": "r²SCAN", "starting_structure": "a calculated one from the Alexandria database"}, "values": {"plasma_frequency_eV": 3.31, "rms_fermi_velocity_1e5_m_per_s": 5.35, "resistivity_times_mean_free_path_1e-16_ohm_m2": 25.7, "lowest_plasma_frequency_eV": 2.25, "highest_plasma_frequency_eV": 3.81, "resistivity_times_mean_free_path_along_best_axis_1e-16_ohm_m2": 21.2, "resistivity_times_mean_free_path_along_worst_axis_1e-16_ohm_m2": 43.9}, "ground_state": {"method": "r²SCAN", "program": "dft", "energy_above_hull_meV_per_atom": 51, "magnetic_order": "none"}, "notes_on_the_results": {"notes": ["The plasma frequency is 3.81 eV along b, 3.64 along a and 2.25 along c, with a root mean square of 3.31. On their own k-mesh, these sums have 0.37 states per eV and atom at the Fermi level.", "The resistivity times λ is 21.2 × 10⁻¹⁶ Ω m² along a, 21.4 along b and 43.9 along c, with a harmonic mean of 25.7."]}, "run_times": {"this_property": ["r²SCAN single point with band energies, 2 runs (5 atoms, 432 k-points): 21 s (bands at 110 k-points) and 30 s (bands at 258 k-points) on 4 vCPUs (AMD EPYC).", "r²SCAN single point with band energies (5 atoms, 432 k-points, bands at 320 k-points): 11 s on 16 vCPUs (AMD EPYC).", "BoltzTraP2, band interpolation and Boltzmann transport, 2 runs (5 atoms, 3 bands): 4 s (110 irreducible k-points) and 5 s (258 irreducible k-points) on 4 vCPUs (AMD EPYC).", "Together these used 6.9 vCPU-minutes."]}}